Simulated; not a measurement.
{"formula": "Ca2Mg3Cu4", "space_group": "C2/m", "property": "Bader charges", "method": {"name": "r²SCAN, with Bader's analysis of the density", "program": "our DFT code", "known_error": "In our tests on over 100 crystals, our DFT code's and VASP's mean charges of an element differed by 0.01 e in the median, and by about 0.3 e at most, in perchlorates, where our DFT code's match a calculation with all the electrons."}, "notes": ["Sites are numbered by element in the order of the structure's list, and are given only where an element's atoms differ by 0.05 e or more.", "A Bader charge is not an oxidation state: in a salt it's usually smaller, and in an alloy it also counts how the atoms share the space.", "Our own script averages the atoms' charges, and gives any maximum of the density on a bond between two like atoms of a non-metal or metalloid to those atoms.", "Electrons between the atoms, as in an electride, count as an atom's unless the density has a maximum there."], "values": {"mean_charges_e": {"Ca": 1.29, "Mg": 1.34, "Cu": -1.64}, "charges_of_unlike_sites_e": {"Mg1": 1.2, "Mg2": 1.4, "Cu1": -1.36, "Cu2": -1.93}, "mean_basin_volumes_Å3": {"Ca": 15.3, "Mg": 9.1, "Cu": 30.0}}, "structure": {"cell": {"a": 15.463, "b": 4.182, "c": 5.572, "beta": 98.58}, "sites": [["Ca", "4i", 0.3348, 0, 0.9162], ["Mg", "2a", 0, 0, 0], ["Mg", "4i", 0.1046, 0, 0.5487], ["Cu", "4i", 0.2687, 0, 0.4053], ["Cu", "4i", 0.4964, 0, 0.2864]], "relaxed_in": "r²SCAN", "starting_structure": "a calculated one from the Alexandria database"}, "ground_state": {"method": "r²SCAN", "program": "our DFT code", "energy_above_hull_meV_per_atom": 61, "magnetic_order": "none"}, "run_times": {"this_property": ["Our DFT code, r²SCAN single point with Bader charges (9 atoms, 576 k-points): 17 s on 16 vCPUs (AMD EPYC)."]}}